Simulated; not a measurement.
{"formula": "Mg14CrVO16", "space_group": "Pmmm", "property": "Bader charges", "method": {"name": "r²SCAN+U (U = 1 eV on Cr and 1 eV on V), with Bader's analysis of the density", "program": "our DFT code", "known_error": "In our tests on over 100 crystals, our DFT code's and VASP's mean charges of an element differed by 0.01 e in the median, and by about 0.3 e at most, in perchlorates, where our DFT code's match a calculation with all the electrons."}, "notes": ["Sites are numbered by element in the order of the structure's list, and are given only where an element's atoms differ by 0.05 e or more.", "A Bader charge is not an oxidation state: in a salt it's usually smaller, and in an alloy it also counts how the atoms share the space.", "Our own script averages the atoms' charges, and gives any maximum of the density on a bond between two like atoms of a non-metal or metalloid to those atoms.", "The remaining notes are on the crystal's structure and ground state.", "In our tests on oxides, the gap in r²SCAN with a U missed measured ones by 0.5 eV on average, and was about as often too wide as too narrow.", "r²SCAN+U can choose the wrong magnetic order, or give one to a crystal that really has none."], "caution": "The crystal's structure or ground state is in some doubt; see the notes after the results.", "structure": {"cell": {"a": 4.22, "b": 8.384, "c": 8.556}, "sites": [["Mg", "1a", 0, 0, 0], ["Mg", "1c", 0, 0, 0.5], ["Mg", "2o", 0.5, 0.2502, 0], ["Mg", "2p", 0.5, 0.2493, 0.5], ["Mg", "2s", 0.5, 0, 0.2501], ["Mg", "2t", 0.5, 0.5, 0.252], ["Mg", "4u", 0, 0.2507, 0.2517], ["Cr", "1e", 0, 0.5, 0], ["V", "1g", 0, 0.5, 0.5], ["O", "1b", 0.5, 0, 0], ["O", "1d", 0.5, 0, 0.5], ["O", "1f", 0.5, 0.5, 0], ["O", "1h", 0.5, 0.5, 0.5], ["O", "2m", 0, 0.2508, 0], ["O", "2n", 0, 0.2432, 0.5], ["O", "2q", 0, 0, 0.248], ["O", "2r", 0, 0.5, 0.2574], ["O", "4v", 0.5, 0.2503, 0.2496]], "relaxed_in": "r²SCAN+U (U = 1 eV on Cr and 1 eV on V)", "starting_structure": "a calculated one from the Materials Project"}, "values": {"mean_charges_e": {"Mg": 1.74, "Cr": 1.43, "V": 1.45, "O": -1.71}, "charges_of_unlike_sites_e": {"O1": -1.74, "O2": -1.74, "O3": -1.64, "O4": -1.65, "O5": -1.68, "O6": -1.7, "O7": -1.74, "O8": -1.66, "O9": -1.74}, "mean_basin_volumes_Å3": {"Mg": 4.5, "Cr": 9.1, "V": 9.1, "O": 13.8}}, "ground_state": {"method": "r²SCAN+U", "program": "our DFT code", "energy_above_hull_meV_per_atom": 46, "magnetic_order": "antiferromagnetic"}, "notes_on_the_results": {"notes": ["The remaining notes are on the crystal's structure and ground state.", "The lowest calculated mixture of competing phases rests on the fitted energy of Cr, with which that metal's compounds are usually off by 0.1 eV for each of its atoms, and seldom by over 0.3. Alloys and other metal-rich compounds of Cr are left out in r²SCAN+U, and one of them might lower the mixture."]}, "run_times": {"this_property": ["Our DFT code, r²SCAN+U single point with Bader charges (64 atoms, 72 k-points, spin-polarised): 63 s on 16 vCPUs (AMD EPYC)."]}}